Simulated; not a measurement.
{"formula": "TaMn2", "space_group": "P6_3/mmc", "property": "a calculation that gave no result", "of": "relaxed structure and ground state", "method": {"name": "MS2", "program": "VASP 6.6.1", "in_general": "The crystal is relaxed with density functional theory in VASP, a plane-wave PAW code, using MS2, a meta-GGA functional, with spin. DFT starts from a learned potential's guess (PET-MAD or PET-OMat) where that lies near the starting structure, and from the starting structure too where the guess goes far. A few collinear magnetic orders are tried wherever a moment survives, and the relaxation keeps the starting symmetry unless such an order lowers it. All this is at 0 K, for perfectly ordered crystals, without zero-point energy, spin–orbit coupling, a Hubbard U or long-range dispersion forces. VASP gives the energies, forces and stresses, and our own optimiser moves the atoms and the cell, with the stress corrected for the finite cutoff. In our tests, runs on one structure settled in states up to 0.17 eV per atom apart, and volumes were up to 8% too small."}, "notes": ["Its times may leave out other runs that it had begun."], "structure": {"relaxed_in": null, "starting_structure": "a calculated one from the Materials Project", "before_relaxation": {"space_group": "P6_3/mmc", "cell": {"a": 4.952, "c": 7.869}, "sites": [["Ta", "4f", "1/3", "2/3", 0.0603], ["Mn", "2a", 0, 0, 0], ["Mn", "6h", 0.8301, 0.6602, 0.25]]}}, "notes_on_the_results": {"notes": ["The electrons did not reach self-consistency."]}, "run_times": {"this_calculation": ["VASP, MS2 single point (12 atoms, 48 k-points, spin-polarised, light settings): 11 min on 4 vCPUs (AMD EPYC).", "The learned potential PET-OMat, finite-difference Hessian to precondition DFT's relaxation (12 atoms): 9 s on 4 vCPUs (AMD EPYC).", "VASP, MS2 relaxation, with its SCF unconverged, 2 runs (12 atoms, 196 k-points, spin-polarised): 1.8 to 2.6 h each on 16 vCPUs (AMD EPYC).", "VASP, check of an input that wasn't run, unfinished: 1 s on 16 vCPUs (AMD EPYC).", "Together these used 72 vCPU-hours."]}}